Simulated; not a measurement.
{"formula": "InAl3N4", "space_group": "Cm", "property": "point defect", "of": {"defect": "interstitial H"}, "method": {"name": "r²SCAN supercell at one k-point, searched from several starting structures in PBEsol, corrected for its size, and set against HSE06's band edges", "program": "VASP 6.6.1, with our DFT code for the band edges and the permittivity, and pydefect 0.10.1 for the correction", "known_error": "Hydrogen's levels were 0.07 eV from measured ones on average in eight semiconductors, though in wide gaps it came out deep where a shallow state is also seen; formation energies were 0.5 eV off for Schottky and Frenkel pairs, nearly all in halides, and a like calculation of neutral oxygen vacancies was 0.8 eV off."}, "notes": ["Charges from +1 to −1 were calculated, in a supercell of 72 atoms whose images lie 9.6 Å apart. There, at one mean-value k-point, away from Γ, VASP relaxed eleven defect structures with PBEsol, and then, with r²SCAN, the best at each charge that the defect held. A relaxation stops, often at its first step in the second functional, once it is predicted to gain under 4 meV more in the first or 8 meV in the second, and that gain is counted. One that runs out of steps may have up to 50 meV left. The size correction (after Kumagai and Oba) uses a static permittivity of 8.7 to 9.7 by axis.", "Only its likeliest places were calculated, so a lower one may have been missed. Only the nearest neighbours are listed, so longer bonds may be left out. HSE06 often makes so wide a gap too narrow, by a few tenths of an eV or, in the widest, by over 2 eV, so levels may lie further from one edge or both than is given, and one just inside the true gap may be missed. The edges' error also passes into the formation energies of charged states, and of those with a shallow or localised carrier.", "The remaining notes are on the crystal's structure and ground state.", "The gap in r²SCAN is typically 20 to 30% too narrow, by our tests."], "caution": "Some of these results are doubtful; see the notes after them.", "structure": {"cell": {"a": 11.774, "b": 3.202, "c": 5.575, "beta": 117.84}, "sites": [["In", "2a", 0, 0, 0], ["Al", "2a", 0.2443, 0, 0.5813], ["Al", "2a", 0.4968, 0, 0.5036], ["Al", "2a", 0.7546, 0, 0.0932], ["N", "2a", 0.2037, 0, 0.2049], ["N", "2a", 0.4232, 0, 0.734], ["N", "2a", 0.6861, 0, 0.6944], ["N", "2a", 0.9375, 0, 0.2983]], "relaxed_in": "r²SCAN", "starting_structure": "an ordered model of a disordered alloy, made by putting other elements into a structure from the Materials Project or the Crystallography Open Database and relaxing it with the learned potential PET-OMat"}, "values": {"host_band_gap_eV": 3.5, "stable_charges": [1, -1], "transition_levels": [{"charges": "+1/-1", "above_valence_band_eV": 2.64, "below_conduction_band_eV": 0.87}], "formation_energy_with_fermi_level_at_valence_band_top_eV": {"+1": -0.3, "-1": 4.97}, "formation_energy_with_fermi_level_in_mid_gap_eV": 1.45, "growth_for_these_energies": {"favours_the_defect": "most", "chemical_potentials_from_elements_at_0_K_eV": {"H": -0.71}, "in_equilibrium_with": ["H₂ gas at 1000 K and 1 bar"]}}, "ground_state": {"method": "r²SCAN", "program": "our DFT code", "energy_above_hull_meV_per_atom": 85, "magnetic_order": "none"}, "repeats": [{"of": "the study of a defect", "report": ["With r²SCAN, our DFT code recomputed the charge states that are stable or nearly so, on VASP's structures, with its own PAW files and elemental energies. The conditions of growth, the permittivity and HSE06's shift of the band edges weren't recomputed. Our DFT code's orbitals weren't examined, so VASP's runs decide which states count, and which of them move with a band edge. VASP's values are in brackets. Counting from the valence-band top, it has (+1/−1) at 2.66 eV (2.64 eV). The defect's formation energy in mid-gap is 1.42 eV (1.45 eV), and its cost as H⁺ at the valence-band top is −0.33 eV (−0.30 eV).", "The repeat doesn't remove any doubt that the notes give."], "run_times": {"this_calculation": ["Our DFT code, r²SCAN single point, 5 runs (1 k-point): from 12 s (73 atoms, charged cell) to 21 s (73 atoms, spin-polarised) on 4 vCPUs (AMD EPYC), summing to 72 s.", "pydefect, finite-size charge corrections, 3 runs: 2 s each on 4 vCPUs (Intel Xeon), summing to 6 s.", "Our DFT code, r²SCAN single point with band energies, 2 runs (8 atoms, 225 k-points): 8 s (bands at 26 k-points) and 9 s (bands at 19 k-points) on 4 vCPUs (AMD EPYC).", "Together these used 6.3 vCPU-minutes."]}}], "notes_on_the_results": {"notes": ["Aligned by the mean electrostatic potential, HSE06's valence-band top lies 0.62 eV below r²SCAN's, and its conduction-band bottom 0.11 eV above r²SCAN's, whose gap is 2.77 eV with the supercell's settings. Unless it is said below, a deep level stays put while those edges move, so its depth changes by that edge's shift.", "The level (+1/−1) takes more than one electron at once (negative U), and there the charge 0 lies 0.60 eV higher with its electron self-trapped (and its self-interaction taken out).", "At a charge of +1, it has 1 N at 1.05 Å. At a charge of −1, it has 3 Al at 1.80 to 1.83 Å.", "These further numbers aren't settled. The distortion that traps the electron costs 0.96 eV, so that its light would peak at 2.27 eV.", "With the Fermi level at the valence-band top, the formation energy is 2.94 eV at a charge of 0. By these runs that charge is never stable.", "H₂ is taken as no richer than at 1000 K and 1 bar, and all else is at 0 K. With the Fermi level less than 0.30 eV above the valence-band top its energy is below zero, so it would form until it had pushed the Fermi level back."]}, "run_times": {"this_property": ["Our DFT code, r²SCAN single point (8 atoms, 96 k-points): 5 s on 4 vCPUs (AMD EPYC).", "Our DFT code, HSE06 single point with band energies (8 atoms, 108 k-points, bands at 1 k-point): 18 s on 16 vCPUs (AMD EPYC).", "Our DFT code, r²SCAN single point with band energies (8 atoms, 225 k-points, bands at 4 k-points): 6 s on 4 vCPUs (AMD EPYC).", "Our DFT code, r²SCAN DFPT Γ-point phonons, permittivity and Born charges with their ground state (8 atoms, 160 k-points, further k-points of its own for the field's response): 17 s on 16 vCPUs (AMD EPYC).", "pydefect, finite-size charge corrections, 15 runs: 2 to 3 s each on 4 vCPUs (Intel Xeon), summing to 31 s.", "Its runs, timed or not, include those on the perfect crystal, and any on an element, but not those behind its hull of competing phases."]}}